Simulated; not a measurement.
{"formula": "Y8GeSe4S3", "space_group": "R-3m", "property": "Bader charges", "method": {"name": "r²SCAN, with Bader's analysis of the density", "program": "our DFT code", "known_error": "In our tests on over 100 crystals, our DFT code's and VASP's mean charges of an element differed by 0.01 e in the median, and by about 0.3 e at most, in perchlorates, where our DFT code's match a calculation with all the electrons."}, "notes": ["A Bader charge is not an oxidation state: in a salt it's usually smaller, and in an alloy it also counts how the atoms share the space.", "Our own script averages the atoms' charges, and gives any maximum of the density on a bond between two like atoms of a non-metal or metalloid to those atoms.", "Electrons between the atoms, as in an electride, count as an atom's unless the density has a maximum there."], "values": {"mean_charges_e": {"Y": 1.72, "Ge": -2.24, "Se": -1.56, "S": -1.77}, "mean_basin_volumes_Å3": {"Y": 15.8, "Ge": 32.7, "Se": 31.8, "S": 27.7}}, "structure": {"cell": {"a": 8.014, "c": 19.957}, "sites": [["Y", "6c", 0, 0, 0.2578], ["Y", "18h", 0.1662, 0.8338, 0.5897], ["Ge", "3a", 0, 0, 0], ["Se", "3b", 0, 0, 0.5], ["Se", "9d", 0.5, 0, 0.5], ["S", "9e", 0.5, 0, 0]], "relaxed_in": "r²SCAN", "starting_structure": "a calculated one from the Alexandria database"}, "ground_state": {"method": "r²SCAN", "program": "our DFT code", "energy_above_hull_meV_per_atom": 4, "magnetic_order": "none"}, "run_times": {"this_property": ["Our DFT code, r²SCAN single point with Bader charges (16 atoms, 700 k-points): 26 s on 16 vCPUs (AMD EPYC)."]}}